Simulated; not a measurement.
{"formula": "Ti5VGa2", "space_group": "P-4m2", "property": "a calculation that gave no result", "of": {"calculation": "the spins' linear response", "settings": {"transition": "Néel", "functional": "r2SCAN"}}, "method": {"name": "the spins' linear response, for the crystal as relaxed in r²SCAN", "program": "dft"}, "notes": ["The remaining notes are on the crystal's structure and ground state.", "r²SCAN can give a metal moments that are too large, or that the real one lacks, and can choose the wrong order."], "caution": "The crystal's structure or ground state is in some doubt; see the notes after the results.", "structure": {"cell": {"a": 5.029, "c": 5.028}, "sites": [["Ti", "1a", 0, 0, 0], ["Ti", "4k", 0.2485, 0.5, 0.2559], ["V", "1d", 0, 0, 0.5], ["Ga", "2g", 0, 0.5, 0.7502]], "relaxed_in": "r²SCAN", "starting_structure": "a calculated one from the Open Quantum Materials Database"}, "ground_state": {"method": "r²SCAN", "program": "dft", "energy_above_hull_meV_per_atom": 33, "magnetic_order": "antiferromagnetic"}, "notes_on_the_results": {"notes": ["The calculation in r²SCAN gave no ordering temperature. The response couldn't be completed, as happens where a moment dies on the finer mesh or the state is unstable, so there are no values.", "The remaining notes are on the crystal's structure and ground state.", "In its magnetic order, a distortion strains the crystal by up to 0.4%, which is averaged out in the structure that is given."]}, "run_times": {"this_calculation": ["r²SCAN single point (16 atoms, 64 k-points, spin-polarised, light settings): 28 s on 4 vCPUs (AMD EPYC).", "r²SCAN single point with exchange couplings, stopped by an error (16 atoms, 490 k-points, spin-polarised): 62 min on 16 vCPUs (AMD EPYC).", "Together these used 17 vCPU-hours."]}}